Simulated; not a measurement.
{"formula": "Na4Tb3PuS8", "space_group": "R-3m", "property": "magnetic ground state among collinear orders", "method": {"name": "r²SCAN", "program": "Our DFT code, and our DFT code for spin–orbit coupling", "known_error": "On compounds of Ce, Yb and the actinides in our tests, it told rightly whether a magnet has a net moment or is an antiferromagnet in 29 of 41, and gave moments to 30 of 43 that have no magnetic order."}, "notes": ["The moments are spins alone, and a site's is that within a sphere whose radius is about 0.4 of its atom's shortest bond.", "The values with spin–orbit coupling rest on a further run, with no atom moved and the spins started along c. All the others leave it out. A small change in an actinide's spin doesn't show that the coupling matters little.", "Tb is calculated as trivalent, with its 4f electrons held in the core, so their moment and levels are left out. Its PAW file is pslibrary's, regenerated with an added f projector that was set by agreement with VASP.", "A partly filled 5f shell has several states in r²SCAN, and a calculation can end in one that is up to 0.1 eV per atom above the lowest, with another gap and another ranking of the magnetic orders.", "The moments on plutonium are the spins alone, without the orbital moment, which opposes the spin and is usually as large or larger. The real moments on plutonium, and their order, may be quite different, or they may vanish. With five 5f electrons plutonium's real moment is about 1 μB at most, and with six it is zero, so a larger spin here doesn't mean a larger real moment.", "r²SCAN puts the filled 5f levels of plutonium too high and the empty ones too low, so the real gap may be much wider than r²SCAN's.", "With spin–orbit coupling a gap in r²SCAN is usually too narrow, so it needn't be nearer the real one than the gap without."], "caution": "Some of these results are doubtful; see the notes after them.", "structure": {"cell": {"a": 8.031, "c": 19.836}, "sites": [["Na", "3a", 0, 0, 0], ["Na", "9e", 0.5, 0, 0], ["Tb", "9d", 0.5, 0, 0.5], ["Pu", "3b", 0, 0, 0.5], ["S", "6c", 0, 0, 0.2431], ["S", "18h", 0.1646, 0.8354, 0.0901]], "relaxed_in": "r²SCAN", "starting_structure": "a calculated one from the Alexandria database"}, "values": {"magnetic_order_without_4f_moments": "antiferromagnetic", "kind_of_order_is_decided_in_this_method": false, "net_moment_without_4f_moments_μB_per_formula_unit": 0.0, "site_moments_without_4f_moments_μB": {"Pu": [4.71, -4.71]}, "with_spin_orbit": {"sizes_of_spin_moments_without_4f_moments_μB": {"Pu": 4.54}}, "without_it_on_the_same_k_points": {"sizes_of_spin_moments_without_4f_moments_μB": {"Pu": 4.71}}, "list_of_orders_from_another_structure_or_filling": [{"order": "the ground state's order (spins opposed in 2/3 of the Pu–Pu pairs at 8.04 Å and 1/3 at 8.07 Å)", "energy_meV_per_magnetic_atom": -242}, {"order": "spins opposed in 2/3 of the Pu–Pu pairs at 8.04 Å and 2/3 at 8.07 Å", "energy_meV_per_magnetic_atom": -242}, {"order": "parallel spins", "energy_meV_per_magnetic_atom": 0}, {"order": "spins opposed in none of the Pu–Pu pairs at 8.04 Å and all at 8.07 Å", "energy_meV_per_magnetic_atom": 1.4}]}, "ground_state": {"method": "r²SCAN", "program": "Our DFT code, and our DFT code for spin–orbit coupling", "energy_above_hull_meV_per_atom": 1}, "notes_on_the_results": {"notes": ["By their coarse meshes of k-points, the list's energies can be several meV off.", "The magnetic order is undecided, since the lowest states are too close to rank with confidence. One of them has a net moment of 5.0 μB per formula unit, and the values are for another. Spins are opposed in 2/3 of the Pu–Pu pairs at 8.03 Å and in 1/3 at 8.08 Å. The spins form alternating (101) layers, 6.6 Å apart. With its spins parallel, the net moment is 5.00 μB per formula unit, which counts the spin outside the spheres too.", "This is the lowest state found from six collinear starts. The list's distances and energies, per Pu, are from rougher runs with fewer k-points, on the structure to which parallel spins first relaxed. With the two compared states relaxed and with the full k-points, this state lies 0.1 meV per Pu below parallel spins. In the list, the states at 0 and +1.4 are metals.", "Parallel spins gain 244 meV per Pu on leaving the crystal's symmetry, under which the electrons share a degenerate level's orbitals equally. That comes from filling some of those orbitals rather than others, together with the distortion, and mostly from the filling if the atoms hardly move. The comparison of the orders allows for it.", "Spin–orbit coupling, which the search of orders leaves out, splits an f shell's levels by itself, so the real crystal may gain nothing by distorting.", "The list is from before parallel spins gained 244 meV per Pu, so its differences hold much of that gain, and aren't couplings of the spins.", "The earlier builds can't add it with PAW files that hold 4f electrons in the core. The runs started from the ground state's moments, but not from its filling of the f orbitals, and may have ended in another. The two runs' gaps are 0.91 eV with the coupling and 1.12 eV without it, and the gap that is given adds that change to the ground state's own. The run with the coupling was started afresh, and also from the state without it. They ended up to 0.3 meV per atom apart, and the lowest is given, though there may be lower states. That one has probably filled other f orbitals than the run without the coupling, so its changes include that. The spins' common axis was held where it started, and another may be lower in energy."]}}